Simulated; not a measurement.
{"formula": "Y5Te2", "space_group": "C2/c", "property": "orbital make-up of the electronic states", "method": {"name": "r²SCAN+rVV10, with Löwdin's projections of the states", "program": "our DFT code", "known_error": "In our tests on 61 crystals, our DFT code and VASP agreed within 0.05 eV on a centre and 1 point on a share nine times in ten, but another choice of orbitals often changes a share by 10 to 60% of itself, and typically moves a centre by 0.1 eV, or by 0.3 for an early metal's d and 0.7 for a metal's p."}, "notes": ["Our DFT code projects the states on free atoms' orbitals, made orthogonal by Löwdin's method, and our own script averages over energy, so counts and shares are approximate.", "A shell's centre is the mean energy of the middle 80% of its filled states, over all its element's atoms, and its marks are the means around their 10% and 90% points. Its count includes its share of the bonds, so a formally empty shell has one too.", "Energies are from the Fermi level, and states are counted down to −17 eV. A shell may have gaps between its marks, so its centre is a mean and needn't be a level. Weight in a distant band can pull a mark far out, and the centre too.", "Densities of states are of both spins, and are converged to about 5%, except beside narrow peaks and in dips. Those at the Fermi level are averaged over about 0.1 eV, so beside a steep edge they take in its tail.", "The rest of the states lies in shells that aren't named, such as most elements' outer s, or in no orbital, as between the atoms. Most metals' empty p shells aren't projected on, so their neighbours' counts and shares take in part of that weight.", "The d shell of Y is wide enough to take in part of the neighbours' states, so its weight in the filled states and at the Fermi level can be too high.", "These states are calculated without spin–orbit coupling, which would split Te 5p."], "values": {"filled_shells": {"Y 4d": {"electrons_per_atom": 2.1, "centre_eV": -1.5, "lower_mark_eV": -5.9, "upper_mark_eV": -0.2}, "Te 5s": {"electrons_per_atom": 1.6, "centre_eV": -12.69, "lower_mark_eV": -12.9, "upper_mark_eV": -12.1}, "Te 5p": {"electrons_per_atom": 4.4, "centre_eV": -4.5, "lower_mark_eV": -5.4, "upper_mark_eV": -3.4}}, "states_at_the_fermi_level_per_eV_per_atom": 0.72, "mean_states_per_eV_per_atom_in_ranges_from_the_fermi_level": {"−1.5 to 0 eV": 0.91, "−0.3 to 0 eV": 0.9, "0 to 0.3 eV": 0.73, "0 to 1.5 eV": 0.93}, "shares_at_the_fermi_level_percent": {"Y 4d": 85, "Te 5p": 3, "the rest": 11}, "states_at_the_fermi_level_per_eV_per_atom_of_its_element": {"Y 4d": 0.87, "Te 5s": 0.01, "Te 5p": 0.074}}, "structure": {"cell": {"a": 16.757, "b": 7.001, "c": 7.364, "beta": 95.81}, "sites": [["Y", "4e", 0, 0.1357, 0.25], ["Y", "8f", 0.0989, 0.4294, 0.9385], ["Y", "8f", 0.2231, 0.1326, 0.2887], ["Te", "8f", 0.1087, 0.1704, 0.6043]], "relaxed_in": "r²SCAN+rVV10", "starting_structure": "a calculated one from the Alexandria database"}, "ground_state": {"method": "r²SCAN+rVV10", "program": "our DFT code", "energy_above_hull_meV_per_atom": null, "magnetic_order": "antiferromagnetic", "kind_of_order_is_decided_in_this_method": false}, "notes_on_the_results": {"notes": ["Within 1.5 eV of the Fermi level the density of states, per eV and atom and averaged over about 0.1 eV, is highest (1.28) at −0.35 eV. Within 1.5 eV of the Fermi level it is lowest (0.50) at the lower end of that range.", "The remaining notes are on the crystal's structure and ground state.", "The magnetic order is undecided, since the lowest states are too close to rank with confidence. The spin density's absolute value adds up to 1.77 μB per formula unit, and the moments within atomic spheres, without their signs, to 0.42. Before it's relaxed, this state lies 3.4 meV per atom below the one without spin, and 3.4 on a finer k-mesh. DFT often gives a metal weak moments that the real one lacks, so this one's may not be real.", "The lowest ferrimagnetic state lies level with this one, with the full k-points and before either is relaxed.", "The energy above the hull has no value, since the competing phases weren't searched for spins that no one atom holds, which could lower them too. The crystal's state without spin lies at least 99 meV per atom above the hull, by our list of measured and predicted phases in the same method, and perhaps much more."]}, "run_times": {"this_property": ["Our DFT code, r²SCAN+rVV10 single point with density of states (14 atoms, 180 k-points, 900-point k-mesh for the density of states, spin-polarised): 13 min on 16 vCPUs (Intel Xeon).", "Our DFT code, r²SCAN+rVV10 single point with density of states (14 atoms, 180 k-points, 900-point k-mesh for the density of states, spin-polarised): 10 min on 32 vCPUs (Intel Xeon).", "Together these used 8.9 vCPU-hours."]}}